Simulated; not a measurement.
{"step": "CCHCC(C)O* → CCHC* + CCO*", "face": "Ir(211)", "about": "Part of a network of reactions for the thermal atomic layer deposition of Ir on itself. The slab was cut from the crystal at rev-vdW-DF2's lattice (a = 3.859 Å), and is 8.5 Å thick, with its lowest 50% of atoms held. It has (111) terraces three atoms wide, between (100) steps. In rev-vdW-DF2's tests of this slab with Cl, CO and an adatom, a finer k-mesh than the energies' moved an energy of adsorption by up to 0.008 eV (0.4%), a wider cell (where the site was the same) by 0.009 eV (0.5%), and more held layers by 0.02 eV (1.2%), where the percentages are of those energies' mean size.", "method": "Plane-wave PAW DFT in our DFT code. rev-vdW-DF2 made the structures and vibrations, from starts that learned potentials proposed, and r²SCAN+rVV10, optB88-vdW and RPBE are single points on those structures. optB88-vdW is close kin to rev-vdW-DF2, so their agreement shows little, and RPBE has no dispersion, so it binds large fragments too weakly. A star marks what is adsorbed. Each fragment is alone in its cell on a clean face, where a film that grows is crowded and rough. Energies are electronic, with no zero-point energy unless they say so. The slab is Ir72, with its lowest 36 atoms held, in a cell of 1.09 nm² by 25 Å, with a dipole correction. Its k-mesh is 2×2 shifted for structures and 3×3 shifted for energies, which are extrapolated from a Gaussian smearing of 0.2 eV. Each energy had a search for lower electronic states. rev-vdW-DF2's also tested for a magnet, and the other methods have spin only where it found one. Wavenumbers are with the slab held still, so by the reduced mass the stretch of a bond to one of its atoms is too low, by up to about half where that atom is much the lighter. Reactants and products are each at their lowest found, and apart, from runs that aren't among those timed here. Atoms count as bonded within 1.22 times the sum of their covalent radii plus 0.1 Å, and hollows of different stacking aren't told apart.", "search": "The learned potential PET-MAD began 18 scans and 40 guesses with the bonds half made, and refined the lowest, which it also tried at 24 other places. Another learned potential climbed from 32 copies of the lowest tops. DFT tried 4 of the lowest paths, and a lower one may exist. Moves between sites and conformers are taken to be faster than the step. One calculator jumped between all these structures, which is the likely cause of any warning on its trajectory's energy.", "known_errors": ["Against 15 barriers of small molecules on Ru, Rh, Ir and NiAl, derived from measurements (three are those of functionals that match molecular beams, one of them RPBE), the mean absolute error was 0.41 eV (46% of the mean size) in rev-vdW-DF2, 0.50 (55%) in r²SCAN+rVV10, 0.35 (39%) in optB88-vdW and 0.16 (18%) in RPBE. On average rev-vdW-DF2 put the 7 from the gas 0.56 eV (77%) too low, the 5 splittings on the surface 0.29 eV (31%) too low and the 3 recombinations 0.28 eV (22%) too high. In rev-vdW-DF2, 29 differences between them of over 0.2 eV (0.87 on average) were 58% off, and 86% had the right sign. So rev-vdW-DF2 missed our pass mark (0.2 eV and 25%, with differences under 50% off and 85% right in sign). RPBE met it. Trends between faces are barely tested. No measured case had a halogen, a precursor or a large ligand, or was on Mo or a silicide.", "A random 162 steps were searched again on PET-MAD alone, about three times as hard and from another seed. In rev-vdW-DF2 its top was over 0.1 eV lower (about 14% of a typical barrier) in 24, and that much higher in 11. Only 10 of the lower ones were converged saddles that lead to the products, and those were at most 0.5 eV lower.", "As a test of the program alone, VASP made r²SCAN+rVV10 single points on the same structures for 1099 steps of smaller fragments without spin. Its barriers differed from our DFT code's by a mean 0.004 eV (0.6% of their mean size), and by at most 0.03."], "outcome": "The top is a saddle that was converged on DFT's forces, with a negative curvature along its mode. DFT relaxations from its two sides gave the structures before and after it. Those could stop at 0.05 eV/Å, so either may be a shelf and no true minimum.", "top_above_the_reactants_eV": {"rev-vdW-DF2": 0.91, "r²SCAN+rVV10": 0.98, "optB88-vdW": 0.94, "RPBE": 0.9, "range": "0.08 eV, 9% of their mean size (0.07 eV without RPBE)"}, "reaction_energy_eV": {"rev-vdW-DF2": -0.31, "r²SCAN+rVV10": -0.46, "optB88-vdW": -0.29, "RPBE": -0.3, "range": "0.17 eV, 50% of their mean size (0.17 eV without RPBE)", "signs": "agree"}, "rates": {"about": "By transition-state theory, at kT/h over the highest in free energy of the top and the two sides, with no tunnelling, diffusion or count of equivalent paths. Where two fragments meet, a constant is per site, and is to be multiplied by both coverages. The adsorbate's atoms vibrate harmonically on a rigid slab, with imaginary modes and those under 50 cm⁻¹ raised to that, which understates the entropy of what is loosely bound.", "°C": [200, 300, 400], "forward": {"rev-vdW-DF2_zero_point_change_to_the_top_eV": -0.08, "rev-vdW-DF2_prefactor_over_the_top_at_300_°C_per_s": "1.8e+13", "log10_rate_constant_per_s": {"rev-vdW-DF2": [4.3, 6.0, 7.1], "r²SCAN+rVV10": [3.6, 5.4, 6.6], "optB88-vdW": [4.0, 5.7, 6.9], "RPBE": [4.4, 6.0, 7.2], "range": [0.8, 0.6, 0.6], "range_without_RPBE": [0.7, 0.6, 0.5]}}, "backward": {"rev-vdW-DF2_zero_point_change_to_the_top_eV": -0.04, "rev-vdW-DF2_prefactor_over_the_top_at_300_°C_per_s": "1.3e+13", "log10_rate_constant_per_s": {"rev-vdW-DF2": [0.4, 2.7, 4.2], "r²SCAN+rVV10": [-1.9, 0.8, 2.6], "optB88-vdW": [0.4, 2.6, 4.2], "RPBE": [0.6, 2.8, 4.4], "range": [2.5, 2.0, 1.8], "range_without_RPBE": [2.3, 1.9, 1.6]}}}, "in_rev-vdW-DF2": {"apart": {"CCHCC(C)O*": "C to 3 Ir; C to 1 Ir; C to 2 Ir; C to 4 Ir", "CCHC*": "C to 2 Ir; C to 1 Ir; C to 3 Ir", "CCO*": "C to 3 Ir; C to 1 Ir"}, "along_the_path": {"before": {"eV_against_the_top_on_the_structures_mesh": -0.58, "parting_C4–C5_Å": 1.52, "bonded": "C to 3 Ir (×2); C to 2 Ir"}, "top": {"eV_against_the_top_on_the_structures_mesh": 0.0, "parting_C4–C5_Å": 2.01, "bonded": "C to 3 Ir (×3); C to 1 Ir"}, "after": {"eV_against_the_top_on_the_structures_mesh": -0.86, "parting_C4–C5_Å": 3.43, "bonded": "C to 3 Ir (×3); C to 1 Ir"}}, "at_the_top": {"bonds_to_the_slab_Å": {"C1–Ir(s)": [1.96, 2.06, 2.29], "C2–Ir(s)": [2.38], "C4–Ir(s)": [2.01, 2.17, 2.29], "C6–Ir(s)": [1.98, 2.05, 2.12]}, "own_bonds_Å": {"C1–C2": 1.44, "C2–H3": 1.1, "C2–C4": 1.48, "C5–C6": 1.43, "C5–O7": 1.19}, "bader_charge_e": -1.04, "bader_charges_e": {"C1": -0.35, "C2": -0.04, "H3": 0.11, "C4": -0.36, "C5": 1.0, "C6": -0.36, "O7": -1.05}, "work_function_eV": {"clean": 5.53, "with_it": 5.6}, "d_band_centre_of_the_bonded_atoms_when_clean_eV": -2.08, "largest_move_of_a_slab_atom_Å": 0.16, "wavenumbers_cm-1": "485i 56 157 247 291 312 349 392 417 438 460 544 609 677 766 1004 1022 1120 1232 1820 3014", "structure_Å": "C1 0.00 0.00 0.47; C2 -0.51 1.18 1.11; H3 -0.86 1.18 2.15; C4 -0.02 2.44 0.50; C5 -0.16 3.94 1.82; C6 0.31 5.04 1.05; O7 -0.61 3.61 2.87; Ir(s) 1.23 -0.04 -1.19; Ir(s) -2.25 -0.04 0.05; Ir(s) -0.18 -1.91 0.07; Ir(s) -0.90 1.69 -1.48; Ir(s) 1.65 2.53 -0.62; Ir(s) -0.61 4.18 -0.66; Ir(s) 2.03 5.09 0.06; Ir(s) -0.26 6.76 0.10"}}, "run_times": ["a search for a fragment's poses with the learned potential PET-MAD (79 atoms): 658 s on 16 vCPUs (AMD EPYC).", "a search for a step's saddles with the learned potential PET-MAD (79 atoms): 645 s on 16 vCPUs (AMD EPYC).", "rev-vdW-DF2 search for a saddle and its ends in our DFT code, with the learned potential PET-MAD choosing the steps, 2 runs (79 atoms): 466 to 2,498 s each on 16 vCPUs (AMD EPYC, Intel Xeon).", "rev-vdW-DF2 relaxation of a slab in our DFT code (72 atoms): 37 s on 16 vCPUs (AMD EPYC).", "rev-vdW-DF2 single point on a slab in our DFT code, with a search for lower electronic states, 3 runs (72 to 79 atoms): 23 to 675 s each on 16 vCPUs (AMD EPYC, Intel Xeon).", "r²SCAN+rVV10 single point on a slab in our DFT code, with a search for lower electronic states, 2 runs (72 to 79 atoms): 120 to 152 s each on 16 vCPUs (AMD EPYC).", "optB88-vdW single point on a slab in our DFT code, with a search for lower electronic states, 2 runs (72 to 79 atoms): 48 to 128 s each on 16 vCPUs (AMD EPYC, Intel Xeon).", "RPBE single point on a slab in our DFT code, with a search for lower electronic states, 2 runs (72 to 79 atoms): 37 to 46 s each on 16 vCPUs (AMD EPYC).", "searches for saddles and their ends with a learned potential, and not DFT (79 atoms): 31 s on one shared H100.", "rev-vdW-DF2 force constants of an adsorbate by finite differences in our DFT code, 2 runs (79 atoms): 344 to 705 s each on 16 vCPUs (AMD EPYC, Intel Xeon)."]}